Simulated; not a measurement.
{"formula": "GeAsP", "space_group": "P2_1", "property": "electric field gradients and quadrupole couplings", "method": {"name": "r²SCAN+rVV10", "program": "dft", "known_error": "In our tests on 74 crystals, 83 quadrupole couplings of various elements lay typically 10% from the measured ones, and within 25% four times in five, though small ones can be far off."}, "notes": ["The gradients are for atoms at rest. Vzz is the tensor's principal value of largest size. A coupling is the size of eQVzz/h, for the isotope's tabulated quadrupole moment Q (Stone, IAEA, INDC(NDS)-0833, 2021)."], "caution": "Some of these results are doubtful; see the notes after them.", "values": {"sites": {"Ge": {"Vzz_1e21_V_per_m2": 2.6, "asymmetry": 0.05, "isotope": "73Ge", "quadrupole_coupling_size_MHz": 12.3, "highest_NQR_line_MHz": 2.05}, "As": {"Vzz_1e21_V_per_m2": -13.0, "asymmetry": 0.86, "Vzz_axis": "at 71° to its shortest bond (to P)", "isotope": "75As", "quadrupole_coupling_size_MHz": 98.0, "highest_NQR_line_MHz": 54.7}, "P": {"Vzz_1e21_V_per_m2": -6.89, "asymmetry": 0.54}}}, "structure": {"cell": {"a": 5.103, "b": 5.104, "c": 5.177, "beta": 89.97}, "sites": [["Ge", "2a", 0.2452, 0, 0.0001], ["As", "2a", 0.4068, 0.6559, 0.2918], ["P", "2a", 0.0837, 0.3329, 0.2686]], "relaxed_in": "r²SCAN+rVV10", "starting_structure": "a calculated one from the Alexandria database"}, "ground_state": {"method": "r²SCAN+rVV10", "program": "dft", "energy_above_hull_meV_per_atom": 23, "magnetic_order": "none"}, "notes_on_the_results": {"notes": ["By Löwdin's projections, As's p orbital along the axis of Vzz holds 1.30 electrons, and the two across it 1.00 each on average. These counts move charge from anions to cations, so they compare only between sites with like neighbours, and to about 0.03 electron. In our tests such counts followed large changes of a gradient, but not always those of about 10%.", "Where the asymmetry is near 1, Vzz's sign and axis say little.", "The remaining notes are on the crystal's structure and ground state.", "At its size, the gap in r²SCAN+rVV10 is typically 20 to 40% too narrow, by our tests, and can be under half the real one."]}, "run_times": {"this_property": ["r²SCAN+rVV10 single point with electric field gradients (6 atoms, 250 k-points): 19 s on 4 vCPUs (AMD EPYC).", "r²SCAN+rVV10 single point (6 atoms, 250 k-points): 24 s on 4 vCPUs (AMD EPYC).", "Together these used 2.9 vCPU-minutes."]}}